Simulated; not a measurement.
{"formula": "K3PuBr6", "space_group": "R-3", "property": "magnetic ordering temperature, exchange couplings and magnons", "method": {"name": "r²SCAN+U (U = 1 eV on Pu) fit to collinear orders' energies, with a classical Monte Carlo", "program": "The DFT code and UppASD 6.0.2", "known_error": "Our tests had too few crystals with such spins to give its error."}, "notes": ["These values belong to the calculated collinear order, which may well not be the real one, and another order would have others.", "The couplings are from the energies of collinear orders, with the relaxed crystal held. 10 runs were made, in cells of up to 40 atoms. The k-meshes have 8 to 27 points. The order's distortion, which is averaged out of the structure, is left out of these runs too. It lowers the calculated order, so the model can understate that order's stability and its ordering temperature.", "An element's sites are numbered as they come in the structure.", "The remaining notes are on the crystal's structure and ground state.", "With spin–orbit coupling a gap in r²SCAN+U is usually too narrow, so it needn't be nearer the real one than the gap without.", "r²SCAN+U can choose the wrong magnetic order, or give one to a crystal that really has none."], "caution": "The crystal's structure or ground state is in some doubt; see the notes after the results.", "structure": {"cell": {"a": 13.339, "c": 15.825}, "sites": [["K", "18f", 0.0501, 0.2719, 0.2014], ["Pu", "3a", 0, 0, 0], ["Pu", "3b", 0, 0, 0.5], ["Br", "18f", 0.0207, 0.1919, 0.4006], ["Br", "18f", 0.0327, 0.188, 0.8916]], "relaxed_in": "r²SCAN+U (U = 1 eV on Pu)", "starting_structure": "a calculated one from the Alexandria database"}, "values": {"curie_temperature_K": null}, "ground_state": {"method": "r²SCAN+U", "program": "dft", "energy_above_hull_meV_per_atom": 23, "magnetic_order": "ferromagnetic", "kind_of_order_is_decided_in_this_method": false}, "notes_on_the_results": {"notes": ["Because of the f moments of Pu, none of the figures below is given as a value.", "They are fitted to E = −Σ J e·e over pairs of unit vectors, so a positive J favours parallel spins. There are 4 couplings, out to 9.3 Å, which take in those of longer bonds. The fit misses the energies by 0.00 meV per spin, where those energies span 0.04 meV per spin. The spins are Pu1 5.0 and Pu2 5.0 μB, by the orders' net moments. Spin–orbit coupling is left out, and the functional describes the f moments of Pu badly, so what follows may be far from the truth.", "No coupling reaches 0.01 meV, so its spins are as good as free, and there are no values.", "The remaining notes are on the crystal's structure and ground state.", "The ground state's moments on plutonium are the spins alone, without the orbital moments that spin–orbit coupling brings. The real moments on plutonium, and their order, may be quite different, or they may vanish.", "The magnetic order is undecided, since the lowest states are too close to rank with confidence. The spins lie 7.9 Å or more apart and hardly couple, so they would be paramagnetic at all but the lowest temperatures.", "An order of the f orbitals strains the crystal by up to 0.3% and shifts atoms by up to 0.02 Å, which is averaged out in the structure that is given."]}, "run_times": {"this_property": ["r²SCAN+U single point, 10 runs (spin-polarised): from 94 s (20 atoms, 3×3×3 k-mesh) to 3.8 min (40 atoms, 9 k-points) on 16 vCPUs (Intel Xeon), summing to 28 min."]}}